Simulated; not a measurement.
{"material": "amorphous Be₁O₀.₆₁N₀.₂₆ on 4H-SiC", "family": "amorphous insulators on GaN and silicon carbide", "design": {"channel": "4H-SiC", "host": "Be", "guest": null, "share": 0.5, "nitrogen": 0.3}, "what": "one cell of amorphous Be₁O₀.₆₁N₀.₂₆", "formula": "Be86N22O53", "method": "Quenched from the melt with the learned potential PET-MAD, which also gave the vibrations, and relaxed with its cell in r²SCAN (our DFT code). The gap with vibrations is from one snapshot, so its difference from the gap at rest is noisy. A gap is at Γ. It passes over one filled level for every 20 anions, and up to as many empty ones that are spread over fewer than ten atoms. The optical permittivity is from r²SCAN in VASP.", "check_against_measurements": {"summary": "Barriers for holes were compared with 18 photoemission values from three groups, mostly of simple oxides on GaN. A change of insulator within one group's values was 0.63 eV off, against 1.03 eV for predicting no change, but among the metal oxides alone it was hardly better than predicting no change. Barriers for electrons failed the same check (1.6 eV off, no better than no change), and oxynitrides, the interface's own dipole and the other properties are unchecked.", "properties": {"barrier for holes": {"bar": "missed, with an error in a change of 0.63 eV, where 0.5 was allowed and predicting no change gives 1.03", "least_change_taken_as_resolved": "0.65 eV"}}, "failed": {"barrier for electrons": "an error in a change of 1.63 eV, against a bar of 0.50 and 1.60 for predicting no change"}}, "known_limit": "Against 12 measured cases on GaN and SiC, ten of this method's conduction edges were within about 0.8 eV, as often high as low. MgO's was about 3 eV too low, and that of an oxide of Al and Ti 1.5 eV too high. So a change in the barrier for electrons between insulators was no better than predicting none.", "caveats": ["By our own rule, a cell is partly crystallised if its cations' strongest Bragg peak is over half a perfect crystal's. Glassy ones have 0.15 to 0.4 of it, and some lie between.", "The hybrid's gaps of these glasses can miss those of real films by about 2 eV either way. Silica's is 9.9 eV against a measured 8.9 (Afanas'ev and Stesmans, 2000), and MgO's barriers on GaN are 2.3 eV for holes and 0.1 for electrons, against a measured 1.2 and 2.8 (Supardan and colleagues, 2019)."], "quench_ps": 15.0, "partly_crystallised": false, "density_g_cm3": 2.353, "optical_permittivity_zz": 3.103, "gap_ev": {"r2scan": 4.758, "hse06": 5.732, "dielectric_dependent_pbe0": 7.11, "dielectric_dependent_pbe0_with_vibrations": 6.738}, "cations": {"Be": {"anions_around": 3.453, "median_bond_angstrom": 1.629}}, "largest_force_left_ev_angstrom": 0.038, "structure_from_learned_potential": {"lattice_angstrom": [[11.108, 0.0, 0.0], [0.0, 11.108, 0.0], [0.0, 0.0, 11.108]], "sites_fractional": [["Be", 0.4443, 0.56, 0.2386], ["Be", 0.9537, 0.2385, 0.3787], ["Be", 0.8888, 0.2167, 0.1952], ["Be", 0.0612, 0.2085, 0.9821], ["O", 0.6864, 0.4434, 0.0954], ["Be", 0.4591, 0.4083, 0.8105], ["N", 0.0512, 0.8164, 0.6211], ["Be", 0.5568, 0.3583, 0.5912], ["Be", 0.1897, 0.7407, 0.6316], ["O", 0.0715, 0.699, 0.8752], ["O", 0.7571, 0.2092, 0.1369], ["Be", 0.3266, 0.3521, 0.6003], ["Be", 0.7682, 0.8072, 0.456], ["O", 0.6195, 0.1138, 0.326], ["O", 0.7342, 0.8324, 0.5923], ["Be", 0.2457, 0.9616, 0.755], ["Be", 0.1885, 0.6904, 0.1674], ["N", 0.1503, 0.5776, 0.0766], ["N", 0.2978, 0.2417, 0.1678], ["O", 0.6242, 0.5862, 0.9272], ["Be", 0.6976, 0.9465, 0.0523], ["N", 0.5651, 0.209, 0.525], ["N", 0.912, 0.3616, 0.2855], ["Be", 0.9882, 0.4869, 0.3226], ["Be", 0.0674, 0.2639, 0.5815], ["Be", 0.9388, 0.0179, 0.9528], ["Be", 0.6442, 0.7269, 0.5901], ["N", 0.0319, 0.2457, 0.118], ["Be", 0.4663, 0.0074, 0.0704], ["Be", 0.0499, 0.3574, 0.7483], ["Be", 0.4171, 0.7976, 0.8962], ["Be", 0.3198, 0.6289, 0.8109], ["O", 0.9801, 0.6171, 0.262], ["Be", 0.0624, 0.4905, 0.9912], ["Be", 0.1951, 0.5144, 0.2013], ["O", 0.6822, 0.9429, 0.7971], ["Be", 0.8559, 0.091, 0.5164], ["Be", 0.9043, 0.9725, 0.3304], ["O", 0.8339, 0.6645, 0.8544], ["Be", 0.6816, 0.2181, 0.407], ["Be", 0.4317, 0.7925, 0.6621], ["N", 0.502, 0.7646, 0.7871], ["Be", 0.2728, 0.9017, 0.5029], ["O", 0.1621, 0.0496, 0.2652], ["O", 0.1014, 0.0018, 0.7299], ["Be", 0.1625, 0.2894, 0.1867], ["Be", 0.9734, 0.8675, 0.506], ["Be", 0.0913, 0.0779, 0.4055], ["N", 0.8224, 0.2275, 0.4657], ["Be", 0.5051, 0.1391, 0.4123], ["Be", 0.6683, 0.3252, 0.1718], ["O", 0.9265, 0.5958, 0.6483], ["Be", 0.9677, 0.3744, 0.151], ["O", 0.1913, 0.1589, 0.9639], ["Be", 0.9434, 0.4867, 0.5553], ["O", 0.5321, 0.9024, 0.3573], ["N", 0.7388, 0.6438, 0.1711], ["O", 0.4257, 0.1373, 0.9806], ["Be", 0.811, 0.6144, 0.728], ["Be", 0.2644, 0.1398, 0.4693], ["N", 0.6688, 0.6815, 0.4316], ["Be", 0.8043, 0.3645, 0.3846], ["Be", 0.4079, 0.953, 0.3187], ["O", 0.9742, 0.8649, 0.2602], ["Be", 0.4541, 0.2124, 0.6211], ["Be", 0.5226, 0.6149, 0.4672], ["Be", 0.7155, 0.6585, 0.3044], ["Be", 0.9011, 0.4568, 0.9124], ["O", 0.1502, 0.4063, 0.268], ["O", 0.5218, 0.3846, 0.9367], ["O", 0.3369, 0.0716, 0.757], ["O", 0.6744, 0.3424, 0.3206], ["N", 0.0388, 0.4549, 0.8525], ["Be", 0.8045, 0.5152, 0.1283], ["Be", 0.1529, 0.0274, 0.9775], ["Be", 0.5652, 0.4145, 0.3606], ["Be", 0.7168, 0.693, 0.9214], ["O", 0.0384, 0.9963, 0.0595], ["O", 0.9113, 0.7521, 0.4535], ["Be", 0.7233, 0.292, 0.8168], ["Be", 0.1717, 0.6663, 0.9646], ["N", 0.9733, 0.0069, 0.4801], ["Be", 0.0884, 0.5829, 0.7884], ["O", 0.462, 0.9231, 0.9435], ["O", 0.5447, 0.2551, 0.1385], ["N", 0.1306, 0.2401, 0.7113], ["Be", 0.6872, 0.5375, 0.5293], ["Be", 0.6226, 0.5795, 0.1053], ["O", 0.4815, 0.5809, 0.1048], ["Be", 0.6479, 0.9737, 0.3378], ["Be", 0.5836, 0.8707, 0.8592], ["Be", 0.5373, 0.2428, 0.9848], ["O", 0.2289, 0.6234, 0.2874], ["O", 0.2352, 0.9407, 0.907], ["Be", 0.3053, 0.1898, 0.0357], ["N", 0.1839, 0.8242, 0.127], ["Be", 0.6667, 0.4411, 0.9509], ["O", 0.4462, 0.6634, 0.349], ["Be", 0.2339, 0.9221, 0.2259], ["N", 0.7113, 0.8187, 0.9897], ["Be", 0.5364, 0.7741, 0.4045], ["Be", 0.7988, 0.7517, 0.0917], ["O", 0.6747, 0.6071, 0.6739], ["O", 0.3202, 0.2094, 0.5747], ["Be", 0.557, 0.6271, 0.7906], ["Be", 0.3003, 0.1138, 0.2417], ["O", 0.9647, 0.3592, 0.6256], ["Be", 0.9581, 0.7415, 0.3183], ["O", 0.2991, 0.8545, 0.6426], ["Be", 0.2453, 0.8384, 0.9986], ["O", 0.6007, 0.0174, 0.1167], ["O", 0.3668, 0.9887, 0.1814], ["O", 0.8026, 0.0252, 0.9953], ["O", 0.9791, 0.1402, 0.8875], ["Be", 0.9434, 0.7456, 0.9125], ["N", 0.4402, 0.4241, 0.2897], ["O", 0.7639, 0.0638, 0.6154], ["Be", 0.4865, 0.5293, 0.9704], ["Be", 0.9892, 0.6167, 0.1186], ["Be", 0.8264, 0.3286, 0.5834], ["O", 0.6614, 0.2078, 0.9134], ["N", 0.5479, 0.4736, 0.4947], ["O", 0.8042, 0.4584, 0.5016], ["Be", 0.084, 0.9812, 0.5856], ["Be", 0.7835, 0.9122, 0.8891], ["O", 0.2328, 0.676, 0.4984], ["Be", 0.6234, 0.1389, 0.1833], ["O", 0.9277, 0.8916, 0.8584], ["Be", 0.3089, 0.7144, 0.3744], ["Be", 0.9643, 0.7063, 0.581], ["O", 0.9405, 0.7487, 0.0624], ["Be", 0.7476, 0.1536, 0.0051], ["O", 0.4988, 0.7402, 0.5512], ["O", 0.7783, 0.4054, 0.8744], ["Be", 0.3996, 0.4479, 0.4262], ["Be", 0.1759, 0.5677, 0.4218], ["O", 0.7185, 0.2972, 0.6772], ["O", 0.4298, 0.5461, 0.8332], ["Be", 0.0211, 0.8828, 0.7523], ["Be", 0.7238, 0.9457, 0.6677], ["N", 0.4456, 0.3413, 0.6896], ["O", 0.0493, 0.502, 0.4503], ["Be", 0.6897, 0.1799, 0.6039], ["N", 0.1016, 0.2304, 0.4412], ["O", 0.1989, 0.0182, 0.5077], ["O", 0.3026, 0.722, 0.9297], ["Be", 0.1544, 0.3686, 0.4123], ["Be", 0.0646, 0.1327, 0.7792], ["Be", 0.047, 0.0948, 0.1783], ["O", 0.3006, 0.8611, 0.3677], ["N", 0.2722, 0.4446, 0.4982], ["Be", 0.3849, 0.0404, 0.885], ["O", 0.3747, 0.1014, 0.3755], ["Be", 0.2576, 0.5618, 0.5885], ["Be", 0.4217, 0.3112, 0.1983], ["Be", 0.2597, 0.1768, 0.7017], ["O", 0.77, 0.92, 0.3612], ["Be", 0.0326, 0.8591, 0.1286], ["N", 0.9299, 0.4874, 0.061], ["N", 0.2167, 0.6129, 0.7144], ["O", 0.9336, 0.1063, 0.2711]]}, "structure_after_r2scan": {"lattice_angstrom": [[11.04, 0.181, 0.014], [0.181, 11.219, 0.032], [0.014, 0.032, 11.006]], "sites_fractional": [["Be", 0.4419, 0.5604, 0.2385], ["Be", 0.9537, 0.2367, 0.3787], ["Be", 0.8895, 0.2186, 0.194], ["Be", 0.0628, 0.1998, 0.9841], ["O", 0.6888, 0.4446, 0.096], ["Be", 0.4624, 0.4134, 0.8074], ["N", 0.0515, 0.8148, 0.6251], ["Be", 0.5648, 0.3601, 0.5967], ["Be", 0.1897, 0.7387, 0.6341], ["O", 0.0703, 0.693, 0.8775], ["O", 0.7589, 0.2093, 0.1335], ["Be", 0.3244, 0.35, 0.6031], ["Be", 0.7688, 0.8098, 0.456], ["O", 0.6195, 0.1139, 0.3231], ["O", 0.7285, 0.8373, 0.5917], ["Be", 0.2401, 0.9576, 0.7602], ["Be", 0.1903, 0.6851, 0.1673], ["N", 0.1545, 0.5734, 0.0764], ["N", 0.2996, 0.2382, 0.1657], ["O", 0.6272, 0.5907, 0.9311], ["Be", 0.6971, 0.9496, 0.0518], ["N", 0.567, 0.2103, 0.5195], ["N", 0.9104, 0.362, 0.2849], ["Be", 0.9898, 0.4845, 0.3206], ["Be", 0.0679, 0.2627, 0.5828], ["Be", 0.9374, 0.0161, 0.9531], ["Be", 0.6444, 0.7295, 0.5896], ["N", 0.0327, 0.2434, 0.1184], ["Be", 0.4673, 0.9823, 0.0835], ["Be", 0.05, 0.3556, 0.7505], ["Be", 0.4125, 0.8042, 0.8962], ["Be", 0.3221, 0.6309, 0.8103], ["O", 0.9806, 0.6171, 0.2635], ["Be", 0.0655, 0.4902, 0.992], ["Be", 0.1996, 0.5094, 0.2014], ["O", 0.6766, 0.9474, 0.7975], ["Be", 0.8586, 0.0916, 0.5197], ["Be", 0.9052, 0.973, 0.3322], ["O", 0.8342, 0.6682, 0.8538], ["Be", 0.6796, 0.2179, 0.4041], ["Be", 0.4319, 0.795, 0.6642], ["N", 0.504, 0.7705, 0.7906], ["Be", 0.2712, 0.901, 0.5067], ["O", 0.1623, 0.0472, 0.2654], ["O", 0.0949, 0.0049, 0.7262], ["Be", 0.1623, 0.2863, 0.187], ["Be", 0.975, 0.8676, 0.5093], ["Be", 0.0934, 0.0754, 0.404], ["N", 0.821, 0.2277, 0.4686], ["Be", 0.5043, 0.1389, 0.4105], ["Be", 0.6685, 0.3259, 0.1694], ["O", 0.9277, 0.5952, 0.6471], ["Be", 0.9688, 0.3732, 0.1501], ["O", 0.1929, 0.1425, 0.9687], ["Be", 0.9438, 0.4865, 0.5546], ["O", 0.5327, 0.9024, 0.3591], ["N", 0.7366, 0.6447, 0.1683], ["O", 0.4283, 0.1637, 0.9587], ["Be", 0.8119, 0.6152, 0.7284], ["Be", 0.2606, 0.1424, 0.4714], ["N", 0.6716, 0.683, 0.4329], ["Be", 0.8022, 0.3654, 0.3828], ["Be", 0.4054, 0.9526, 0.325], ["O", 0.9766, 0.8638, 0.2638], ["Be", 0.4582, 0.2181, 0.616], ["Be", 0.5181, 0.6157, 0.4691], ["Be", 0.7147, 0.6596, 0.3031], ["Be", 0.9044, 0.4562, 0.9128], ["O", 0.1469, 0.4047, 0.266], ["O", 0.5279, 0.3928, 0.9339], ["O", 0.333, 0.0619, 0.7603], ["O", 0.6738, 0.341, 0.3193], ["N", 0.0424, 0.4536, 0.8528], ["Be", 0.8048, 0.5152, 0.1298], ["Be", 0.1509, 0.0156, 0.9804], ["Be", 0.5635, 0.4131, 0.3616], ["Be", 0.7167, 0.6956, 0.9217], ["O", 0.0339, 0.9941, 0.0632], ["O", 0.9135, 0.7544, 0.4565], ["Be", 0.7241, 0.2996, 0.8124], ["Be", 0.1743, 0.6596, 0.963], ["N", 0.9743, 0.0055, 0.4786], ["Be", 0.0894, 0.5807, 0.7893], ["O", 0.4528, 0.9303, 0.9484], ["O", 0.5453, 0.2586, 0.1348], ["N", 0.1314, 0.2375, 0.7139], ["Be", 0.6873, 0.5409, 0.5262], ["Be", 0.6209, 0.583, 0.1018], ["O", 0.4787, 0.5833, 0.1038], ["Be", 0.6465, 0.9739, 0.3348], ["Be", 0.5883, 0.8684, 0.8648], ["Be", 0.5391, 0.2513, 0.9782], ["O", 0.2321, 0.6174, 0.2881], ["O", 0.2107, 0.9208, 0.8996], ["Be", 0.308, 0.1903, 0.0289], ["N", 0.1836, 0.8195, 0.1301], ["Be", 0.6707, 0.4455, 0.9511], ["O", 0.4467, 0.6637, 0.3488], ["Be", 0.2329, 0.917, 0.2281], ["N", 0.7056, 0.8224, 0.9875], ["Be", 0.537, 0.7738, 0.4056], ["Be", 0.7953, 0.7529, 0.0917], ["O", 0.6754, 0.6106, 0.675], ["O", 0.3227, 0.2077, 0.577], ["Be", 0.5596, 0.6323, 0.7894], ["Be", 0.2991, 0.1111, 0.2399], ["O", 0.9627, 0.3584, 0.6269], ["Be", 0.9603, 0.741, 0.3209], ["O", 0.2962, 0.8512, 0.6447], ["Be", 0.2371, 0.8296, 0.9969], ["O", 0.5974, 0.0163, 0.1193], ["O", 0.3656, 0.9816, 0.184], ["O", 0.7997, 0.025, 0.9944], ["O", 0.9763, 0.1395, 0.8898], ["Be", 0.943, 0.7452, 0.913], ["N", 0.4372, 0.4243, 0.2895], ["O", 0.7671, 0.0672, 0.6207], ["Be", 0.4884, 0.5342, 0.9678], ["Be", 0.9874, 0.6174, 0.1196], ["Be", 0.8252, 0.3336, 0.5813], ["O", 0.6678, 0.214, 0.9081], ["N", 0.5483, 0.476, 0.4958], ["O", 0.8045, 0.4596, 0.4987], ["Be", 0.0824, 0.9847, 0.5846], ["Be", 0.782, 0.9156, 0.8872], ["O", 0.2306, 0.672, 0.4992], ["Be", 0.621, 0.1405, 0.1796], ["O", 0.9267, 0.892, 0.8593], ["Be", 0.3075, 0.712, 0.3761], ["Be", 0.9668, 0.7064, 0.5839], ["O", 0.9376, 0.7495, 0.064], ["Be", 0.7534, 0.1572, 0.0001], ["O", 0.4972, 0.7398, 0.5525], ["O", 0.7819, 0.4094, 0.8697], ["Be", 0.3992, 0.4478, 0.4289], ["Be", 0.1778, 0.5633, 0.4226], ["O", 0.7101, 0.3078, 0.6707], ["O", 0.4374, 0.5515, 0.8258], ["Be", 0.0218, 0.8858, 0.7536], ["Be", 0.7206, 0.9503, 0.6676], ["N", 0.4462, 0.3408, 0.69], ["O", 0.0499, 0.4972, 0.45], ["Be", 0.6967, 0.1859, 0.5965], ["N", 0.1037, 0.2286, 0.4412], ["O", 0.1995, 0.0196, 0.5097], ["O", 0.3052, 0.7182, 0.9308], ["Be", 0.1517, 0.3685, 0.4134], ["Be", 0.0619, 0.1324, 0.7796], ["Be", 0.0463, 0.0928, 0.1795], ["O", 0.299, 0.8588, 0.3716], ["N", 0.2704, 0.4419, 0.499], ["Be", 0.4068, 0.0564, 0.878], ["O", 0.3739, 0.099, 0.3758], ["Be", 0.2566, 0.5583, 0.5905], ["Be", 0.4205, 0.3113, 0.1971], ["Be", 0.2617, 0.1709, 0.7027], ["O", 0.7704, 0.9203, 0.3592], ["Be", 0.0317, 0.8582, 0.1311], ["N", 0.9319, 0.4888, 0.0615], ["N", 0.2178, 0.6108, 0.7167], ["O", 0.9331, 0.1083, 0.2734]]}, "run_times": ["r²SCAN and HSE06 on the channel's crystal in our DFT code (8 atoms): 8 s on 16 vCPUs (Intel Xeon).", "melt, quench and vibrations of the glass with PET-MAD, 6 runs (161 atoms): 1,662 to 3,516 s each on 4 vCPUs (AMD EPYC, Intel Xeon).", "r²SCAN relaxation of the glass in our DFT code, 6 runs (161 atoms): 75 to 212 s each on 16 vCPUs (AMD EPYC).", "levels of the glass in our DFT code, once with HSE06 and twice with dielectric-dependent PBE0, 6 runs (161 atoms): 147 to 275 s each on 16 vCPUs (AMD EPYC).", "melt and quench of the insulator on the channel with PET-MAD, 10 runs (330 atoms): 1,388 to 2,759 s each on 16 vCPUs (AMD EPYC).", "r²SCAN relaxation of the stack in our DFT code, 10 runs (426 atoms): 173 to 332 s each on 16 vCPUs (Intel Xeon)."]}